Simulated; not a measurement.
{"material": "amorphous SiO₂/largely crystalline HfO₂ with an oxide layer of Gd, at 3.6×10¹⁴ cations/cm²", "family": "thinner and thicker dipole layers between amorphous silica and largely crystalline hafnia", "design": {"dopant": "Gd", "codopant": null, "share": 50, "cations": 4}, "added_cations_1e14_per_cm2": {"Gd": 3.63}, "method": "Learned potentials made this structure. NEP89 quenched the two films, and PET-MAD relaxed them, and then, with every mass set to 25 u, melted the middle of the stack at 5000 K, held it at 3200 K for 4.5 ps, cooled it to 1400 K in 9 ps and then to 100 K, and relaxed it. r²SCAN in VASP at 420 eV (PAW, Γ point, dipole correction) then relaxed it for up to 12 steps, towards 0.12 eV/Å. Atoms tagged 0 stayed where the potentials put them, and those tagged 2 moved as one body. A threshold shift is the vacuum step of a blank, which is the same stack with a layer of HfO₂, less this stack's. The learned potential is poor for open 4f shells, so it melted Y in place of Gd, and only the DFT relaxation tells the two apart. There Gd is trivalent, with its 4f electrons held in the core, so their levels are left out of the gap. Our DFT code has no PAW file of Eu, Gd or Yb with 4f in the core, so VASP calculated these cells. The undoped ones are our DFT code's. The blank's layer has as many cations as this one. What HSE06 adds to the blank is taken from a blank with eight. No cell was tested for whether bonds still join the silica to the hafnia.", "check_against_measurements": "At this dose the method failed its check. With La, Al and Y, mean shifts from the blank were 0.165 V off, where predicting no shift gives 0.166, though the three came out in the measured order. From the stack with no layer, which wasn't the check's zero, they were 0.05 V off. The measured values were interpolated or scaled from other doses, and the other elements and quantities are unchecked at this one. Measured with Gd alone, in other stacks: about −0.35 V from a cap of unknown dose, though +0.11 V without the gate's silicon overlayer (Caraveo-Frescas et al., Applied Physics Letters, 2012).", "limits": "There is no silicon channel, gate metal or fixed charge, and the layer was put at the interface by hand. The potentials have no explicit long-range electrostatics. PET-MAD's energies favour large dipoles more than r²SCAN's do, so it probably exaggerates differences between layers. The slab's free faces can set its gap. The melt's height is fixed by an assumed volume for each oxide, which the added thickness mostly repeats.", "note": "This is one small glass. Its step scatters from glass to glass by 0.6 to 1.2 V, depending on the layer, so only the mean of many is a prediction. A state's shares are of its weight inside VASP's PAW spheres, and another division would give other shares.", "zero_of_the_shifts": "The blank only adds HfO₂ to HfO₂, which should shift nothing, yet its vacuum step lies 0.21 ± 0.05 V from that of the stack with no layer, for an unknown cause. So the zero of these shifts is unsure by about that much, and those from the blank were mostly more negative than the measured ones.", "threshold_shift_of_all_cells_V": {"mean": -0.266, "standard_error": 0.08, "cells": 127, "mean_from_the_stack_with_no_layer": -0.051}, "r2SCAN": {"vacuum_step_hafnia_less_silica_eV": -1.08, "slab_gap_eV": 4.282, "highest_filled_state_shares": {"Si": 0.0, "O": 0.93, "Hf": 0.04, "Gd": 0.03}, "lowest_empty_state_shares": {"Si": 0.0, "O": 0.16, "Hf": 0.84, "Gd": 0.0}, "threshold_shift_V": -0.321, "largest_force_left_eV_per_angstrom": 0.246, "dopants": {"Gd": {"effective_coordination_number": 5.77, "oxygen_bond_angstrom": 2.331, "share_of_its_oxygens_on_Si": 0.5, "share_of_its_oxygens_on_Hf": 0.64}}, "Si_O_Si_bridges": 43, "oxygens_on_one_Si": 10, "O_O_bonds": 0}, "structure_from_the_learned_potentials": {"cell_angstrom": [10.5, 10.5, 28.0], "elements": "Si O O Si Si Si Si O O Si Si O Si O O O O O O Si O O Si O O O O Si O Si O Si O O O O O O Si O O O Si O Si O Si Si O Si O Si Si O O Si O O O O O O O Si O Si O O O O O O O O O Hf Hf Hf O O O Hf O Hf O Hf O Hf Hf Hf O O O Hf O O Hf Hf O O Hf Hf O O O Hf O O Hf O O Hf O O O O O Hf Hf O O Hf O O Hf O O Hf Hf O O O O O O O O O O O Hf O O O O O Gd O O O Gd O Gd Gd", "tags": "0001100000110101011101100110010111110111010011111000110111100100101010101212122222122221221121121121212111221112112121221122122221112112112111221111111111", "positions_angstrom": [[0.76, 0.581, 5.993], [4.452, 4.374, 8.159], [8.65, 3.185, 6.882], [4.064, 5.666, 13.783], [9.895, 5.008, 10.553], [4.683, 7.5, 6.692], [5.706, 1.906, 6.085], [0.191, 9.733, 6.7], [2.17, 0.05, 5.34], [8.631, 1.666, 6.293], [7.594, 6.842, 10.726], [4.588, 7.944, 10.626], [9.533, 9.768, 7.842], [1.202, 8.738, 14.6], [4.379, 6.017, 6.08], [0.94, 5.198, 10.959], [1.183, 1.844, 6.918], [1.156, 0.893, 10.36], [7.216, 8.389, 11.006], [8.594, 2.656, 12.031], [5.341, 3.475, 5.821], [5.728, 10.104, 9.478], [6.553, 4.694, 12.855], [3.704, 10.429, 7.595], [3.813, 7.754, 8.048], [2.731, 10.123, 12.111], [9.18, 6.474, 10.688], [9.352, 4.511, 7.486], [2.787, 3.875, 6.182], [2.166, 4.62, 11.862], [4.206, 8.718, 5.702], [7.155, 6.379, 15.493], [9.844, 9.934, 9.437], [9.351, 4.038, 11.715], [8.639, 6.191, 16.115], [9.034, 1.891, 13.38], [7.197, 1.58, 5.543], [8.972, 1.648, 10.782], [3.181, 4.495, 9.261], [6.904, 5.836, 11.772], [8.646, 0.603, 7.535], [3.296, 4.044, 10.817], [1.56, 3.396, 7.13], [2.054, 3.38, 8.675], [3.366, 7.68, 9.555], [4.688, 7.147, 13.882], [9.886, 0.505, 13.646], [2.509, 0.002, 10.568], [2.356, 8.941, 9.867], [7.62, 7.162, 7.841], [9.89, 1.242, 5.3], [4.726, 0.668, 8.626], [5.752, 9.141, 10.834], [2.768, 5.955, 12.723], [8.622, 8.436, 7.838], [10.12, 0.456, 10.669], [7.023, 6.613, 9.233], [3.665, 0.96, 9.851], [4.957, 4.565, 13.0], [9.582, 4.357, 9.082], [0.354, 4.46, 6.85], [10.15, 10.321, 12.173], [4.675, 0.869, 5.366], [4.265, 4.461, 6.534], [7.093, 3.231, 12.381], [3.661, 10.243, 5.97], [2.853, 6.116, 9.524], [8.454, 5.859, 7.257], [0.4, 6.622, 17.101], [5.608, 1.663, 7.702], [5.53, 9.773, 12.297], [6.298, 7.531, 6.954], [0.452, 3.311, 16.952], [6.553, 1.54, 22.698], [5.484, 8.458, 18.955], [5.115, 1.538, 21.172], [4.161, 1.61, 17.372], [10.371, 5.034, 21.168], [6.228, 10.287, 20.885], [8.998, 5.032, 22.636], [3.702, 6.794, 20.693], [10.365, 1.538, 21.169], [7.014, 5.243, 14.338], [5.113, 8.54, 21.178], [3.7, 10.292, 20.69], [7.701, 10.287, 22.27], [8.96, 3.278, 20.685], [1.614, 6.856, 18.631], [7.703, 6.786, 22.27], [7.704, 3.283, 22.268], [0.73, 1.126, 14.425], [1.773, 3.601, 13.002], [3.742, 8.544, 22.65], [9.627, 4.954, 17.371], [6.069, 6.289, 16.771], [8.953, 6.788, 20.686], [1.515, 10.236, 18.764], [6.955, 10.204, 18.45], [1.301, 8.539, 22.697], [3.347, 6.867, 17.136], [2.451, 6.788, 22.275], [6.877, 3.27, 18.568], [6.236, 3.286, 20.877], [7.915, 1.518, 18.832], [0.271, 8.583, 19.091], [1.668, 3.335, 18.712], [0.987, 3.286, 20.877], [6.559, 5.034, 22.698], [9.438, 1.543, 17.444], [9.066, 9.988, 14.552], [0.203, 4.952, 19.094], [2.452, 3.286, 22.271], [3.785, 9.196, 15.13], [5.583, 10.262, 16.94], [0.98, 6.788, 20.884], [2.724, 8.56, 18.84], [0.978, 10.289, 20.884], [6.893, 6.751, 18.776], [2.448, 10.289, 22.274], [8.994, 8.538, 22.64], [2.65, 1.575, 18.827], [4.149, 8.663, 17.367], [3.744, 1.539, 22.646], [3.709, 3.285, 20.689], [4.21, 5.021, 17.278], [6.228, 6.789, 20.887], [1.307, 5.036, 22.697], [10.365, 8.539, 21.17], [5.12, 5.036, 21.173], [8.393, 3.238, 17.063], [5.444, 5.084, 19.022], [7.909, 8.306, 18.157], [8.95, 10.289, 20.683], [3.029, 3.346, 17.127], [3.314, 1.474, 15.399], [6.554, 8.537, 22.7], [0.149, 1.549, 19.056], [5.531, 3.258, 17.098], [1.301, 1.542, 22.699], [5.45, 1.49, 19.009], [1.982, 10.341, 15.431], [8.332, 10.461, 16.989], [3.747, 5.037, 22.642], [8.994, 1.533, 22.643], [8.008, 5.108, 18.649], [3.566, 4.955, 15.163], [2.003, 3.131, 15.037], [2.99, 10.297, 17.269], [7.252, 7.934, 15.07], [2.692, 5.09, 18.763], [5.824, 9.339, 14.34], [0.496, 10.446, 16.953], [2.788, 8.291, 13.187], [9.389, 8.6, 16.219]]}, "structure_after_r2SCAN": {"cell_angstrom": [10.5, 10.5, 28.0], "elements": "Si O O Si Si Si Si O O Si Si O Si O O O O O O Si O O Si O O O O Si O Si O Si O O O O O O Si O O O Si O Si O Si Si O Si O Si Si O O Si O O O O O O O Si O Si O O O O O O O O O Hf Hf Hf O O O Hf O Hf O Hf O Hf Hf Hf O O O Hf O O Hf Hf O O Hf Hf O O O Hf O O Hf O O Hf O O O O O Hf Hf O O Hf O O Hf O O Hf Hf O O O O O O O O O O O Hf O O O O O Gd O O O Gd O Gd Gd", "tags": "0001100000110101011101100110010111110111010011111000110111100100101010101212122222122221221121121121212111221112112121221122122221112112112111221111111111", "positions_angstrom": [[0.76, 0.581, 5.993], [4.452, 4.374, 8.159], [8.65, 3.185, 6.882], [4.158, 5.288, 13.612], [9.931, 4.975, 10.547], [4.683, 7.5, 6.692], [5.706, 1.906, 6.085], [0.191, 9.733, 6.7], [2.17, 0.05, 5.34], [8.631, 1.666, 6.293], [7.605, 6.765, 10.702], [4.717, 7.857, 10.617], [9.533, 9.768, 7.842], [1.667, 8.374, 14.241], [4.379, 6.017, 6.08], [0.988, 5.185, 10.851], [1.183, 1.844, 6.918], [1.292, 0.873, 10.416], [7.31, 8.336, 10.974], [8.706, 2.56, 11.876], [5.341, 3.475, 5.821], [5.754, 10.055, 9.446], [6.58, 4.451, 12.618], [3.704, 10.429, 7.595], [3.813, 7.754, 8.048], [2.87, 10.236, 12.28], [9.186, 6.412, 10.723], [9.352, 4.511, 7.486], [2.787, 3.875, 6.182], [2.161, 4.511, 11.757], [4.206, 8.718, 5.702], [7.171, 6.172, 15.146], [10.009, 9.889, 9.363], [9.448, 3.977, 11.718], [8.644, 5.952, 15.841], [9.053, 1.729, 13.221], [7.197, 1.58, 5.543], [9.15, 1.615, 10.618], [3.199, 4.478, 9.245], [6.84, 5.684, 11.604], [8.646, 0.603, 7.535], [3.325, 3.94, 10.751], [1.56, 3.396, 7.13], [2.054, 3.38, 8.675], [3.443, 7.656, 9.575], [4.957, 6.637, 13.826], [9.882, 0.321, 13.454], [2.65, 0.032, 10.723], [2.529, 8.937, 10.05], [7.62, 7.162, 7.841], [9.89, 1.242, 5.3], [4.726, 0.668, 8.626], [5.86, 9.097, 10.795], [2.885, 5.742, 12.621], [8.622, 8.436, 7.838], [10.258, 0.401, 10.581], [7.024, 6.59, 9.21], [3.762, 0.969, 9.907], [5.012, 4.165, 12.808], [9.582, 4.357, 9.082], [0.354, 4.46, 6.85], [10.144, 10.14, 12.004], [4.675, 0.869, 5.366], [4.265, 4.461, 6.534], [7.166, 3.039, 12.055], [3.661, 10.243, 5.97], [2.931, 6.102, 9.557], [8.454, 5.859, 7.257], [0.493, 6.274, 16.677], [5.608, 1.663, 7.702], [5.591, 9.645, 12.286], [6.298, 7.531, 6.954], [0.543, 2.985, 16.565], [6.643, 1.205, 22.226], [5.595, 8.157, 18.519], [5.205, 1.204, 20.7], [4.275, 1.283, 16.986], [10.46, 4.699, 20.696], [6.317, 9.953, 20.413], [9.088, 4.698, 22.164], [3.791, 6.459, 20.22], [10.455, 1.203, 20.697], [7.146, 4.949, 14.071], [5.202, 8.205, 20.706], [3.789, 9.957, 20.217], [7.79, 9.952, 21.798], [9.049, 2.944, 20.212], [1.745, 6.546, 18.177], [7.793, 6.452, 21.798], [7.793, 2.949, 21.796], [0.758, 0.834, 14.196], [1.657, 3.418, 12.77], [3.832, 8.209, 22.178], [9.694, 4.624, 16.955], [6.105, 6.065, 16.437], [9.043, 6.454, 20.213], [1.674, 9.899, 18.297], [7.092, 9.903, 18.156], [1.391, 8.204, 22.225], [3.435, 6.537, 16.742], [2.54, 6.454, 21.802], [6.985, 2.95, 18.134], [6.326, 2.952, 20.404], [8.03, 1.226, 18.418], [0.372, 8.249, 18.607], [1.75, 2.988, 18.315], [1.076, 2.951, 20.405], [6.648, 4.7, 22.226], [9.56, 1.218, 17.027], [8.984, 9.811, 14.303], [0.267, 4.597, 18.65], [2.542, 2.952, 21.799], [4.255, 8.964, 14.825], [5.798, 10.04, 16.59], [1.069, 6.454, 20.412], [2.841, 8.238, 18.353], [1.067, 9.955, 20.411], [6.993, 6.429, 18.358], [2.538, 9.955, 21.802], [9.084, 8.204, 22.168], [2.735, 1.21, 18.421], [4.316, 8.319, 16.856], [3.833, 1.204, 22.174], [3.798, 2.95, 20.216], [4.28, 4.692, 16.94], [6.318, 6.455, 20.414], [1.396, 4.701, 22.225], [10.454, 8.204, 20.698], [5.209, 4.701, 20.701], [8.499, 2.904, 16.64], [5.547, 4.744, 18.61], [8.035, 7.993, 17.857], [9.039, 9.954, 20.211], [3.151, 2.99, 16.834], [3.503, 1.21, 15.02], [6.644, 8.203, 22.228], [0.249, 1.227, 18.617], [5.636, 2.935, 16.688], [1.391, 1.207, 22.226], [5.561, 1.181, 18.608], [2.206, 10.063, 14.948], [8.477, 10.101, 16.701], [3.837, 4.703, 22.17], [9.083, 1.198, 22.171], [8.085, 4.771, 18.226], [3.608, 4.544, 14.932], [2.04, 2.819, 14.76], [3.157, 9.967, 16.818], [7.348, 7.741, 14.786], [2.752, 4.769, 18.375], [6.497, 9.652, 14.332], [0.668, 10.125, 16.51], [3.481, 8.125, 12.905], [9.559, 8.218, 16.053]]}, "run_times": ["melt and quench of 2 cells with the learned potential PET-MAD, 64 runs (154 atoms): 1,945 to 4,539 s each on 4 vCPUs (AMD EPYC, Intel Xeon).", "r²SCAN relaxation in VASP, 128 runs (154 atoms): 628 to 22,147 s each on 16 vCPUs (AMD EPYC, Intel Xeon).", "HSE06 single point in VASP, 4 runs (154 atoms): 990 to 1,889 s each on 16 vCPUs (AMD EPYC)."]}